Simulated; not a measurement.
{"formula": "AgPdAs2O7", "space_group": "C2", "property": "band gap and magnetic moments under pressure", "method": {"name": "r²SCAN, from cells of slightly less and more volume with the shape and atoms relaxed, at 0 K", "program": "dft", "known_error": "In our tests of r²SCAN on nine mostly stiff crystals without moments, the gap's dE/d ln V was on average 1.0 eV from the measured one and its dE/dP 7 meV per GPa, though a soft crystal's error per GPa can be many times that, and those tests say nothing of a magnet's slopes."}, "notes": ["The remaining notes are on the crystal's structure and ground state.", "r²SCAN can choose the wrong magnetic order, or give one to a crystal that really has none."], "caution": "Some of these results are doubtful; see the notes after them.", "structure": {"cell": {"a": 6.909, "b": 8.795, "c": 4.739, "beta": 98.82}, "sites": [["Ag", "2a", 0, 0, 0], ["Pd", "2a", 0, 0.6092, 0], ["As", "4c", 0.222, 0.272, 0.417], ["O", "2b", 0, 0.1992, 0.5], ["O", "4c", 0.1263, 0.7872, 0.2697], ["O", "4c", 0.1935, 0.4344, 0.2375], ["O", "4c", 0.2256, 0.6163, 0.7777]], "relaxed_in": "r²SCAN", "starting_structure": "a calculated one from the Open Quantum Materials Database"}, "values": {"gap_slope_with_pressure_meV_per_GPa": 28.6, "gap_slope_with_log_volume_eV": -2.69, "least_direct_gap_slope_with_log_volume_eV": null, "log_moment_slope_with_log_volume": 1.56, "hydrostatic_bulk_modulus_GPa": 94.1}, "ground_state": {"method": "r²SCAN", "program": "dft", "energy_above_hull_meV_per_atom": 60, "band_gap_eV": 0.47, "magnetic_order": "antiferromagnetic"}, "notes_on_the_results": {"notes": ["With 2% less and more volume (steps of 0.02 in ln V), and the shape and atoms relaxed, in the same magnetic order, the pressure changes by +1.91 and −1.85 GPa, which is a bulk modulus of 94.1 GPa. Each 1% of volume changes a by 0.20%, b by 0.68% and c by 0.16%, and the angles too.", "The r²SCAN gap changes by +50 meV when squeezed and by −57 meV when stretched, so dE/d ln V is −2.69 eV and dE/dP is 28.6 meV per GPa.", "The least direct gap changes by +106 meV when squeezed and by −88 meV when stretched. Those make no single slope. The squeezed side alone gives a dE/d ln V of −5.31 eV and the stretched side −4.38, and neither counts as a result.", "The integral of the spin density's size, which is 0.10 μB per atom, changes by −2.97% when squeezed and by +3.29% when stretched, so d ln m/d ln V is 1.56.", "Its elastic constants didn't settle whether the structure is mechanically stable, and these results are for it with its symmetry kept.", "The remaining notes are on the crystal's structure and ground state.", "Without a U, the gap in r²SCAN of a compound with moments on an open d shell can be several times too narrow."]}, "run_times": {"this_property": ["r²SCAN relaxation in a fixed cell, 9 runs (22 atoms, 147 k-points, spin-polarised): from 66 s (5 steps) to 2.3 min (7 steps) on 16 vCPUs (AMD EPYC), summing to 16 min.", "r²SCAN single point with band energies, 3 runs (22 atoms, 147 k-points, spin-polarised): from 37 s (bands at 55 k-points) to 68 s (bands at 61 k-points) on 16 vCPUs, summing to 2.4 min.", "Together these used 4.9 vCPU-hours."]}}